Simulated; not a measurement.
{"formula": "VO2", "space_group": "C2/m", "property": "magnetic ordering temperature, exchange couplings and magnons", "method": {"name": "r²SCAN linear response, with a classical Monte Carlo", "program": "The DFT code and UppASD 6.0.2"}, "notes": ["The spins are turned slightly, with all the electrons free to relax, and the energy is mapped on E = −Σ J e·e over pairs of unit vectors, so a positive J favours parallel spins.", "The response leaves out the U with which the crystal was relaxed.", "The Curie–Weiss temperature is much rougher than an ordering temperature, and can have the wrong sign where couplings compete.", "A coupling's neighbours are the number of such pairs that an atom of its first site has, on average.", "An element's sites are numbered as they come in the structure.", "The remaining notes are on the crystal's structure and ground state.", "r²SCAN+U can choose the wrong magnetic order, or give one to a crystal that really has none.", "A U can give moments to a compound with one d electron that really has none, as it does the metal SrVO₃, and VO₂, whose ions really pair."], "caution": "Some of these results are doubtful; see the notes after them.", "structure": {"cell": {"a": 12.033, "b": 3.653, "c": 6.479, "beta": 106.49}, "sites": [["V", "4i", 0.1015, 0, 0.1849], ["V", "4i", 0.1923, 0, 0.767], ["O", "4i", 0.0607, 0, 0.8727], ["O", "4i", 0.1335, 0, 0.5068], ["O", "4i", 0.2695, 0, 0.1585], ["O", "4i", 0.3621, 0, 0.7889]], "relaxed_in": "r²SCAN+U (U = 1 eV on V)", "starting_structure": "a measured one from the Crystallography Open Database"}, "values": {"curie_temperature_K": 353, "mean_field_temperature_K": 529, "curie_weiss_temperature_K": 497, "model_keeps_the_order": true, "magnon_bandwidth_meV": 530, "spin_wave_stiffness_meV_Å2": 402, "exchange_stiffness_pJ_per_m": 4.7, "mean_spins_with_what_they_induce_μB": {"V1": 1.31, "V2": 0.69}, "chief_couplings": [{"pair": "V1–V1", "distance_Å": 2.9, "neighbours": 1, "J_meV": 19.5}, {"pair": "V1–V1", "distance_Å": 3.65, "neighbours": 2, "J_meV": 20.0}, {"pair": "V1–V1", "distance_Å": 5.32, "neighbours": 1, "J_meV": -5.8}, {"pair": "V1–V2", "distance_Å": 3.03, "neighbours": 2, "J_meV": 3.6}, {"pair": "V1–V2", "distance_Å": 3.19, "neighbours": 1, "J_meV": 12.1}, {"pair": "V1–V2", "distance_Å": 3.62, "neighbours": 1, "J_meV": 33.0}, {"pair": "V1–V2", "distance_Å": 3.64, "neighbours": 1, "J_meV": 38.2}, {"pair": "V2–V2", "distance_Å": 3.46, "neighbours": 2, "J_meV": 0.11}, {"pair": "V2–V2", "distance_Å": 3.65, "neighbours": 2, "J_meV": 12.0}]}, "measured": ["Measured on V2O4 (rutile, P42/mnm): Curie-Weiss temperature -720 K (magnetic susceptibility).", "Measured on VO2 (phase not stated): Curie-Weiss temperature -629 K (metallic phase above 340 K, magnetic susceptibility)."], "ground_state": {"method": "r²SCAN+U", "program": "dft", "energy_above_hull_meV_per_atom": null, "magnetic_order": "ferromagnetic"}, "notes_on_the_results": {"notes": ["An oxide or a halide without a gap is often a false metal, whose couplings can be far from the real crystal's.", "In this calculation it is a metal.", "All of one atom's couplings add up to: V1 +153, V2 +117 meV. The model fades them out between 12 and 24 Å, and each sum is of the faded ones, though the chief couplings are given whole.", "In the model this order is stable against every small turn, so no spiral, canting or other order lies lower.", "Pairs with the small moments of V2 carry 75% of the couplings. Such moments change their size as they turn, which the model leaves out, so the temperatures are rough.", "The magnons are from linear spin-wave theory without anisotropy. Their stiffness is the geometric mean of three principal values that run from 270 to 500 meV Å². The higher magnons would be broadened by the electrons' spin flips.", "The response is on a k-mesh of 784 points, with a smearing of 0.1 eV.", "A metal's distant couplings converge slowly. In our test on 142 metals of up to 16 atoms, by the force theorem, a k-mesh 1.5 times as fine, with the couplings faded out by 36 Å, changed the mean-field temperature by a median 1%. It changed those stiffnesses and magnon speeds that we would give as values by a median 3%, and one in ten by over 14%, and it reversed the order's stability against small turns in 9 of the metals.", "The remaining notes are on the crystal's structure and ground state.", "The crystal comes out as a metal with its U, which suits insulators: a U favours moments, and an order of charges or orbitals that would open a gap can be missed."]}, "run_times": {"this_property": ["r²SCAN single point (12 atoms, 120 k-points, spin-polarised, light settings): 30 s on 4 vCPUs (AMD EPYC).", "r²SCAN single point with exchange couplings (12 atoms, 784 k-points, spin-polarised): 7.3 min on 8 vCPUs (Intel Xeon).", "UppASD, classical Heisenberg Monte Carlo temperature scan with the model's ground state and spin waves (4 spins and 3,377 couplings per cell, supercells of some thousands of spins): 3.9 min on 2 vCPUs (AMD EPYC).", "Together these used 68 vCPU-minutes."]}}